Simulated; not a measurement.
{"material": "amorphous Co₈₆Zr₁₄", "nominal_atomic_percent": {"Co": 86.0, "Zr": 14.0}, "how_its_cells_were_made": "The learned potential PET-OMat-S 1.0 cooled 4 melts of about 100 atoms (starting temperature 1500 to 1900 K) at 12 to 15 K/ps, with its pressure corrected to DFT's, to 45% of their starting temperature, and then to 300 K in a few ps. VASP, in r²SCAN at one k-point, with collinear spin from a ferromagnetic start, then relaxed each glass's atoms and volume at 0 K. So fast a quench leaves more disorder than a real glass has, and the composition may really crystallise or unmix.", "cell": "Number 2 of 4. One cell's values scatter about the glass's.", "atoms_in_the_cell": {"Co": 86, "Zr": 14}, "structure": {"method": "A learned potential's quench, relaxed in r²SCAN by VASP.", "cubic_cell_side_angstrom": 10.751, "positions_angstrom": {"Co": [[7.43, 10.64, 3.11], [1.44, 0.18, 9.3], [0.04, 8.34, 2.78], [8.49, 9.86, 7.39], [2.78, 6.24, 5.47], [0.87, 1.95, 6.41], [4.95, 4.32, 6.39], [3.93, 10.26, 3.9], [7.04, 2.26, 2.27], [8.88, 7.98, 8.96], [7.23, 9.96, 9.41], [9.37, 8.13, 0.56], [1.16, 8.38, 5.0], [6.01, 3.88, 4.07], [7.73, 4.04, 5.79], [10.45, 4.06, 6.91], [4.53, 7.62, 9.19], [10.17, 6.09, 10.25], [6.59, 3.41, 8.03], [5.89, 9.24, 4.54], [1.09, 2.4, 10.75], [4.04, 4.62, 8.47], [7.7, 6.05, 3.85], [1.17, 5.81, 3.35], [10.72, 3.62, 2.86], [8.8, 4.15, 8.7], [0.87, 4.79, 0.93], [2.66, 0.73, 7.42], [4.54, 2.01, 7.91], [0.08, 6.33, 8.11], [2.03, 4.73, 7.18], [3.83, 8.52, 5.58], [4.33, 10.33, 8.71], [1.28, 4.07, 4.92], [7.05, 4.69, 1.75], [6.04, 2.26, 6.01], [4.16, 7.46, 0.8], [0.99, 1.63, 3.99], [6.44, 0.71, 7.84], [0.21, 10.58, 7.27], [0.96, 9.64, 0.76], [6.17, 5.75, 8.41], [5.16, 9.49, 10.71], [3.05, 5.51, 1.61], [10.18, 8.36, 6.86], [9.78, 5.06, 4.75], [4.78, 3.1, 9.89], [5.22, 5.49, 10.71], [4.06, 6.59, 7.27], [1.48, 10.1, 3.09], [5.24, 5.95, 2.52], [7.9, 5.72, 10.34], [1.26, 7.32, 1.08], [8.41, 3.8, 3.34], [2.07, 10.62, 5.33], [5.4, 0.28, 1.8], [7.8, 0.81, 0.79], [9.93, 2.73, 4.91], [2.83, 3.88, 10.7], [7.98, 1.79, 9.37], [3.62, 4.83, 3.9], [10.66, 2.08, 8.76], [3.03, 1.2, 2.67], [8.18, 8.37, 3.03], [7.1, 10.74, 5.68], [9.78, 7.37, 4.6], [6.73, 7.69, 9.99], [2.35, 2.8, 8.52], [5.54, 8.65, 2.37], [2.2, 3.38, 2.54], [3.34, 9.65, 1.64], [6.89, 3.56, 10.48], [9.57, 10.16, 1.91], [2.78, 8.96, 10.19], [0.66, 1.1, 1.71], [7.01, 7.03, 1.48], [9.38, 1.57, 2.75], [7.76, 1.88, 4.48], [5.86, 1.11, 10.2], [0.45, 8.32, 9.51], [7.88, 8.35, 5.4], [0.57, 6.27, 5.94], [4.62, 0.09, 6.17], [0.57, 4.25, 9.24], [5.52, 1.19, 3.95], [7.35, 9.36, 0.98]], "Zr": [[3.4, 2.43, 5.17], [3.28, 0.99, 0.03], [9.72, 10.58, 9.93], [8.82, 1.75, 7.0], [9.39, 3.14, 0.47], [8.44, 6.26, 6.93], [4.75, 3.2, 1.84], [9.84, 10.35, 4.72], [3.07, 7.67, 3.26], [2.22, 8.68, 7.53], [5.63, 6.49, 5.1], [9.53, 6.01, 2.08], [2.33, 6.25, 9.69], [5.98, 8.7, 7.36]]}}, "density": {"method": "The volume that VASP's r²SCAN gave after the learned potential's quench.", "known_error": "Against 31 measured amorphous metals it was 3% high on average, and its root-mean-square error in a change was 9%.", "g_per_cm3": 8.48}}